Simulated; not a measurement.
{"material": "A free film of polar orthorhombic (Pca2₁) ZrO2 with (001) faces, 6 layers of cations thick, in a 1×2 cell, at its crystal's own lattice, with 2 × (OH⁻ added on the polarisation's positive face and H⁺ added on its negative one) in the cell, doped with 1 × (1 Ge for Zr) in the cell", "series": ["A free film of a compound in the phase polar orthorhombic (Pca2₁) with (001) faces, 6 layers of cations thick, in a 1×2 cell, at its crystal's own lattice, with 2 × (OH⁻ added on the polarisation's positive face and H⁺ added on its negative one) in the cell, doped with 1 × (1 Ge for the host's cation) in the cell. What changes is the compound.", "A free film of ZrO2, 6 layers of cations thick, with 4 in each, at its crystal's own lattice, doped with 1 × (1 Ge for Zr) in the cell. What changes is the phase and its face.", "A free film of polar orthorhombic (Pca2₁) ZrO2 with (001) faces, 6 layers of cations thick, in a 1×2 cell, at its crystal's own lattice, with 2 × (OH⁻ added on the polarisation's positive face and H⁺ added on its negative one) in the cell, doped with 1 × (a dopant's neutral group) in the cell. What changes is the dopant."], "method": "Plane-wave PAW DFT in VASP 6.6.1, with static nuclei and a 600 eV cutoff, on a neutral periodic film of Zr23GeO50H4 with 14 Å of vacuum and a dipole correction. It was cut from the crystal's r²SCAN+rVV10 structure (indexed on a cell of 5.273, 5.062 and 5.085 Å at 90.0°, 90.0° and 90.0°), with a face of 5.062 × 10.546 Å at 90.0°. Energies are on a 2×1 k-mesh that is shifted off Γ. Levels are on a 2×1 one with Γ, which can miss a band's edge, and so are HSE06's energies, as differences from r²SCAN+rVV10's. One-shot HSE06 is HSE06's energy and levels on r²SCAN+rVV10's orbitals, without self-consistency. There is no vibrational energy, substrate or electrode. The cell has 24 cation sites, 4 in each layer, so the dopants aren't dilute. At each depth the learned potential PET-MAD, with an electrostatic term of ours, searched their sites and surroundings, from the undoped film's r²SCAN+rVV10 structure. The dopants stay in the named layers of cations, or for an anion beside them, and anything that only balances their charge may lie about a layer further. The middle is only 2 layers under a face's, so it isn't the bulk. It is both central layers, which dopants may share, so the sign of the vacuum's step there can depend on which the search took. The faces' water and hydroxyls start as in the undoped film. Their protons may move, and their O may be replaced or taken, but they weren't otherwise searched again. A vacancy is the undoped film's site that ends empty, so one at an adsorbed water's or hydroxyl's place means that this has filled the vacancy in the lattice. r²SCAN+rVV10 relaxed the lowest few, with every atom free and steps from PET-MAD, and the other functionals' values are single points on the lowest that keeps the phase, or failing that the lowest. For the solution energy the undoped film takes up 1 cation of rutile GeO2 and gives off 1 cation of monoclinic ZrO2. By our own mark, a doped film keeps its phase if the bonds of the half of its cations that lie furthest from the dopants are, as vectors, within 0.16 Å of the undoped film's on average.", "known_errors": ["r²SCAN+rVV10's segregation energies, against 4 estimated from annealed surfaces (Y in ZrO2 and Al2O3, Ca in MgO and Mg in Al2O3): 143% off on average (our mark is 50%), and 3 are too large in size; 4 of 4 have the right sign. This missed our marks. Their trends across dopants, and the solution energies, are unchecked.", "The crystals' ionisation energies in HSE06, one-shot or self-consistent, against 9 from photoemission on oxides and GaN: 7% off on average (our mark is 10%), and 3 are too large in size; the changes between them are 71% off (mark 50%), and 24 of 27 go the right way. This missed our marks.", "A search with twice the effort, from another seed, found a lower form, by over 0.05 eV a cell, in 3 of 35 of the dopants' depths that keep their phase. The largest gain was 1.05 eV a cell, or 70% of their mean solution energy.", "With hydrogen on the faces, the levels depend on which of several nearly tied arrangements is lowest. In 33 of our first 94 watered films with several forms, those within 0.1 eV of each other differed by over 0.5 eV in the vacuum's step, and by up to 1.9 eV, or 30% of an ionisation energy.", "In PBEsol, Quantum ESPRESSO's energies for each area differ from VASP's by 1.1% on average, in 82 of our bare films.", "On average over the 319 of our bare ZrO2 films that had both, one-shot HSE06 differs from self-consistent HSE06 by 0.2% in the energy for each area, +0.05 eV (+0.6%) in the ionisation energy and +0.12 eV (+2.4%) in the gap.", "A dopant's own empty level may be further off. One-shot gaps are wider than self-consistent ones by 10% in TiO2, 32% in CeO2, and within 5% of them in our other compounds that had both.", "A doped film often has several nearly tied forms, and which is lowest can change the vacuum's step by 1 eV, or as much as its whole size."], "thickness_at_the_crystal's_density_nm": 1.53, "the_polarisation's_positive_face": "bottom", "segregation_energy_eV_per_Ge": {"about": "The film's energy with the dopants there, over that with them in its middle.", "in the top layer": {"r²SCAN+rVV10": -1.313, "r²SCAN": -1.308, "PBEsol": -1.398, "LDA": -1.493, "one-shot HSE06": -1.536, "methods_agree_on_the_sign": "yes"}, "in the bottom layer": {"r²SCAN+rVV10": -1.17, "r²SCAN": -1.097, "PBEsol": -1.048, "LDA": -1.147, "one-shot HSE06": -1.046, "methods_agree_on_the_sign": "yes"}}, "about_the_edges": "Against the vacuum beside each face. The film's own edges are its last filled and first empty levels, wherever in the film they lie.", "the_undoped_film's_own_edges_eV": {"r²SCAN+rVV10": {"top": {"ionisation_energy": 5.89, "electron_affinity": 1.75}, "bottom": {"ionisation_energy": 6.8, "electron_affinity": 2.66}, "gap": 4.14}, "one-shot HSE06": {"top": {"ionisation_energy": 6.64, "electron_affinity": 1.3}, "bottom": {"ionisation_energy": 7.55, "electron_affinity": 2.22}, "gap": 5.34}}, "about_the_sites": "Coordinations are Hoppe's effective ones, with their weighted bond lengths, and charges are Bader's.", "with_the_dopants": {"in the top layer": {"search": "PET-MAD relaxed 402 starts, of which 0 left the phase, and r²SCAN+rVV10 relaxed 5. Of PET-MAD's starts, 6 came from the forms that like dopants or hosts take. The others ended +0.18, +0.39, +0.39 and +0.39 eV from this one.", "r²SCAN+rVV10_change_in_the_bonds_far_from_them_A": 0.01, "that_change_in_each_layer_from_the_top_A": [0.44, 0.23, 0.06, 0.02, 0.01, 0.0], "solution_energy_eV_per_Ge": {"r²SCAN+rVV10": -0.521, "r²SCAN": -0.6, "PBEsol": -0.73, "LDA": -0.668, "one-shot HSE06": -0.827, "methods_agree_on_the_sign": "yes"}, "change_from_the_undoped_film_in_the_top's_vacuum_over_the_bottom's_eV": {"r²SCAN+rVV10": 0.98, "r²SCAN": 0.98, "PBEsol": 0.96, "LDA": 0.98}, "the_film's_own_edges_eV": {"r²SCAN+rVV10": {"top": {"ionisation_energy": 6.83, "electron_affinity": 2.73}, "bottom": {"ionisation_energy": 6.76, "electron_affinity": 2.66}, "gap": 4.1}, "one-shot HSE06": {"top": {"ionisation_energy": 7.59, "electron_affinity": 2.29}, "bottom": {"ionisation_energy": 7.52, "electron_affinity": 2.22}, "gap": 5.3}}, "r²SCAN+rVV10_sites": [{"what": "Ge", "depth_under_the_top_layer_A": -0.44, "coordination": 4.0, "bond_A": 1.766, "bader_charge_e": 2.43}]}, "in the middle": {"search": "PET-MAD relaxed 230 starts, of which 0 left the phase, and r²SCAN+rVV10 relaxed 3. Of PET-MAD's starts, 8 came from the forms that like dopants or hosts take. The others ended +0.04 and +0.11 eV from this one.", "r²SCAN+rVV10_change_in_the_bonds_far_from_them_A": 0.06, "that_change_in_each_layer_from_the_top_A": [0.08, 0.12, 0.27, 0.21, 0.06, 0.04], "solution_energy_eV_per_Ge": {"r²SCAN+rVV10": 0.792, "r²SCAN": 0.709, "PBEsol": 0.668, "LDA": 0.826, "one-shot HSE06": 0.709, "methods_agree_on_the_sign": "yes"}, "change_from_the_undoped_film_in_the_top's_vacuum_over_the_bottom's_eV": {"r²SCAN+rVV10": -0.86, "r²SCAN": -0.86, "PBEsol": -0.79, "LDA": -0.79}, "the_film's_own_edges_eV": {"r²SCAN+rVV10": {"top": {"ionisation_energy": 5.17, "electron_affinity": 1.78}, "bottom": {"ionisation_energy": 6.95, "electron_affinity": 3.56}, "gap": 3.39}, "one-shot HSE06": {"top": {"ionisation_energy": 5.92, "electron_affinity": 1.38}, "bottom": {"ionisation_energy": 7.7, "electron_affinity": 3.15}, "gap": 4.54}}, "r²SCAN+rVV10_sites": [{"what": "Ge", "depth_under_the_top_layer_A": 5.0, "coordination": 4.0, "bond_A": 1.795, "bader_charge_e": 2.46}]}, "in the bottom layer": {"search": "PET-MAD relaxed 350 starts, of which 0 left the phase, and r²SCAN+rVV10 relaxed 1. Of PET-MAD's starts, 2 came from the forms that like dopants or hosts take.", "r²SCAN+rVV10_change_in_the_bonds_far_from_them_A": 0.0, "that_change_in_each_layer_from_the_top_A": [0.0, 0.0, 0.01, 0.02, 0.07, 0.15], "solution_energy_eV_per_Ge": {"r²SCAN+rVV10": -0.378, "r²SCAN": -0.389, "PBEsol": -0.38, "LDA": -0.322, "one-shot HSE06": -0.337, "methods_agree_on_the_sign": "yes"}, "change_from_the_undoped_film_in_the_top's_vacuum_over_the_bottom's_eV": {"r²SCAN+rVV10": 0.09, "r²SCAN": 0.09, "PBEsol": 0.08, "LDA": 0.09}, "the_film's_own_edges_eV": {"r²SCAN+rVV10": {"top": {"ionisation_energy": 5.92, "electron_affinity": 1.81}, "bottom": {"ionisation_energy": 6.74, "electron_affinity": 2.63}, "gap": 4.12}, "one-shot HSE06": {"top": {"ionisation_energy": 6.68, "electron_affinity": 1.38}, "bottom": {"ionisation_energy": 7.5, "electron_affinity": 2.2}, "gap": 5.3}}, "r²SCAN+rVV10_sites": [{"what": "Ge", "depth_under_the_top_layer_A": 12.19, "coordination": 4.7, "bond_A": 1.847, "bader_charge_e": 2.43}]}}, "r²SCAN+rVV10_structure_with_the_dopants_in_the_top_layer": {"cell_A": [[5.062, 0.0, 0.0], [0.0, 10.546, 0.0], [0.0, 0.0, 30.6]], "fractional_positions": {"H": "0.4954 0.1320 0.7708; 0.4861 0.8002 0.7465; 0.6880 0.4510 0.2428; 0.3078 0.1800 0.2292", "O": "0.3320 0.7434 0.7445; 0.8073 0.8823 0.7443; 0.4580 0.1182 0.7403; 0.5101 0.3943 0.7357; 0.9192 0.6779 0.6850; 0.9387 0.1781 0.6810; 0.1045 0.9322 0.6788; 0.0687 0.4231 0.6764; 0.4574 0.1214 0.6571; 0.5903 0.8809 0.6557; 0.4818 0.6007 0.6555; 0.5490 0.3592 0.6542; 0.9392 0.0580 0.5954; 0.0776 0.8084 0.5950; 0.9325 0.5617 0.5950; 0.0874 0.3080 0.5938; 0.4734 0.1245 0.5744; 0.5459 0.8737 0.5737; 0.5527 0.3762 0.5737; 0.4673 0.6277 0.5737; 0.0887 0.4318 0.5132; 0.9318 0.1794 0.5126; 0.0860 0.9295 0.5114; 0.9364 0.6794 0.5106; 0.4683 0.1102 0.4917; 0.5516 0.3618 0.4917; 0.4709 0.6130 0.4907; 0.5528 0.8616 0.4904; 0.0875 0.3071 0.4329; 0.9300 0.0557 0.4301; 0.9255 0.5551 0.4296; 0.0995 0.8037 0.4296; 0.5430 0.3768 0.4097; 0.4630 0.1237 0.4093; 0.4686 0.6263 0.4064; 0.5616 0.8751 0.4057; 0.9007 0.1947 0.3544; 0.0932 0.9316 0.3516; 0.0817 0.4373 0.3503; 0.9371 0.6833 0.3501; 0.4354 0.1211 0.3277; 0.5345 0.3630 0.3275; 0.5517 0.8698 0.3198; 0.4721 0.6157 0.3194; 0.8730 0.0522 0.2841; 0.0582 0.3023 0.2722; 0.1199 0.8169 0.2675; 0.9270 0.5666 0.2650; 0.5382 0.3919 0.2440; 0.4287 0.1190 0.2419", "Ge": "0.0614 0.8012 0.7153", "Zr": "0.3016 0.2677 0.6971; 0.7300 0.0176 0.6966; 0.7177 0.4981 0.6949; 0.7287 0.7304 0.6179; 0.2839 0.9724 0.6163; 0.2744 0.4817 0.6140; 0.7494 0.2264 0.6139; 0.7412 0.5110 0.5327; 0.7430 0.0084 0.5327; 0.2799 0.2588 0.5326; 0.2761 0.7602 0.5321; 0.2713 0.4800 0.4512; 0.7393 0.2251 0.4503; 0.7499 0.7288 0.4491; 0.2766 0.9763 0.4490; 0.2625 0.2605 0.3704; 0.7227 0.5063 0.3676; 0.3014 0.7643 0.3655; 0.7396 0.0181 0.3645; 0.8074 0.7305 0.2915; 0.2349 0.9907 0.2874; 0.2362 0.4643 0.2867; 0.7043 0.2291 0.2849"}}, "run_times": ["a crystal's r²SCAN+rVV10 relaxation in VASP, with steps from PET-MAD, 2 runs (12 atoms): 274 to 1,361 s each on 16 vCPUs (AMD EPYC).", "a search of the faces with the learned potential PET-MAD, 4 runs (36 to 78 atoms): 276 to 700 s each on 16 vCPUs (AMD EPYC, Intel Xeon).", "a film's r²SCAN+rVV10 relaxation in VASP, with steps from PET-MAD, 15 runs (78 atoms): 842 to 2,447 s each on 16 vCPUs (AMD EPYC, Intel Xeon).", "a search of the dopants' sites with the learned potential PET-MAD, 10 runs (78 atoms): 147 to 1,104 s each on 32 vCPUs (AMD EPYC, Intel Xeon).", "a search of the dopants' sites with the learned potential PET-MAD, 9 runs (78 atoms): 23 to 120 s each on 8 vCPUs (AMD EPYC, Intel Xeon).", "a film's single points in VASP, in r²SCAN+rVV10, r²SCAN, PBEsol and the LDA, with Bader's charges by critic2, 4 runs (78 atoms): 1,810 to 3,666 s each on 16 vCPUs (AMD EPYC).", "a film's one-shot HSE06 single point in VASP, after one in r²SCAN+rVV10, 4 runs (78 atoms): 598 to 848 s each on 32 vCPUs (AMD EPYC, Intel Xeon).", "a crystal's single points in VASP, in r²SCAN+rVV10, r²SCAN, PBEsol and the LDA, with Bader's charges by critic2, 2 runs (6 to 24 atoms): 253 to 511 s each on 8 vCPUs (AMD EPYC).", "a crystal's one-shot HSE06 single point in VASP, after one in r²SCAN+rVV10 (24 atoms): 177 s on 16 vCPUs (AMD EPYC).", "a crystal's r²SCAN+rVV10 relaxation in VASP, with steps from PET-MAD (6 atoms): 334 s on 8 vCPUs (AMD EPYC).", "a crystal's one-shot HSE06 single point in VASP, after one in r²SCAN+rVV10, 2 runs (6 to 12 atoms): 197 to 269 s each on 8 vCPUs (AMD EPYC).", "a crystal's single points in VASP, in r²SCAN+rVV10, r²SCAN, PBEsol and the LDA, with Bader's charges by critic2 (12 atoms): 179 s on 16 vCPUs (AMD EPYC)."]}